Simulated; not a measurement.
{"material": "amorphous CaTiO₃ on GaN", "family": "amorphous insulators on GaN and silicon carbide", "design": {"channel": "GaN", "host": "Ca", "guest": "Ti", "share": 0.5, "nitrogen": 0}, "what": "one cell of amorphous CaTiO₃", "formula": "Ca21Ti21O63", "method": "Quenched from the melt with the learned potential PET-MAD, which also gave the vibrations, and relaxed with its cell in r²SCAN (our DFT code). The gap with vibrations is from one snapshot, so its difference from the gap at rest is noisy. A gap is at Γ. It passes over one filled level for every 20 anions, and up to as many empty ones that are spread over fewer than ten atoms. The optical permittivity is from r²SCAN in VASP.", "check_against_measurements": {"summary": "Barriers for holes were compared with 18 photoemission values from three groups, mostly of simple oxides on GaN. A change of insulator within one group's values was 0.63 eV off, against 1.03 eV for predicting no change, but among the metal oxides alone it was hardly better than predicting no change. Barriers for electrons failed the same check (1.6 eV off, no better than no change), and oxynitrides, the interface's own dipole and the other properties are unchecked.", "properties": {"barrier for holes": {"bar": "missed, with an error in a change of 0.63 eV, where 0.5 was allowed and predicting no change gives 1.03", "least_change_taken_as_resolved": "0.65 eV"}}, "failed": {"barrier for electrons": "an error in a change of 1.63 eV, against a bar of 0.50 and 1.60 for predicting no change"}}, "known_limit": "Against 12 measured cases on GaN and SiC, ten of this method's conduction edges were within about 0.8 eV, as often high as low. MgO's was about 3 eV too low, and that of an oxide of Al and Ti 1.5 eV too high. So a change in the barrier for electrons between insulators was no better than predicting none.", "caveats": ["By our own rule, a cell is partly crystallised if its cations' strongest Bragg peak is over half a perfect crystal's. Glassy ones have 0.15 to 0.4 of it, and some lie between.", "The hybrid's gaps of these glasses can miss those of real films by about 2 eV either way. Silica's is 9.9 eV against a measured 8.9 (Afanas'ev and Stesmans, 2000), and MgO's barriers on GaN are 2.3 eV for holes and 0.1 for electrons, against a measured 1.2 and 2.8 (Supardan and colleagues, 2019)."], "quench_ps": 14.1, "partly_crystallised": false, "density_g_cm3": 3.096, "optical_permittivity_zz": 3.589, "gap_ev": {"r2scan": 3.676, "hse06": 5.096, "dielectric_dependent_pbe0": 6.159, "dielectric_dependent_pbe0_with_vibrations": 5.855}, "cations": {"Ca": {"anions_around": 6.048, "median_bond_angstrom": 2.392}, "Ti": {"anions_around": 4.905, "median_bond_angstrom": 1.871}}, "largest_force_left_ev_angstrom": 0.037, "structure_from_learned_potential": {"lattice_angstrom": [[11.545, 0.0, 0.0], [0.0, 11.545, 0.0], [0.0, 0.0, 11.545]], "sites_fractional": [["O", 0.5429, 0.2729, 0.5024], ["Ti", 0.7563, 0.4255, 0.7519], ["O", 0.457, 0.7874, 0.6314], ["O", 0.9528, 0.5265, 0.1776], ["O", 0.0812, 0.5531, 0.3898], ["O", 0.3357, 0.7412, 0.1004], ["Ca", 0.6375, 0.8998, 0.6458], ["Ca", 0.5735, 0.2262, 0.7008], ["Ti", 0.1625, 0.0361, 0.7489], ["Ca", 0.4422, 0.5632, 0.653], ["Ca", 0.5322, 0.7373, 0.3548], ["Ca", 0.9128, 0.4447, 0.3574], ["Ca", 0.3256, 0.0657, 0.2757], ["O", 0.2793, 0.9228, 0.7234], ["O", 0.3194, 0.69, 0.359], ["O", 0.1328, 0.6044, 0.0434], ["Ca", 0.9548, 0.8528, 0.7542], ["O", 0.7163, 0.6852, 0.276], ["O", 0.5892, 0.0108, 0.9564], ["Ti", 0.1372, 0.4738, 0.515], ["O", 0.4119, 0.8833, 0.276], ["O", 0.9092, 0.8154, 0.355], ["Ti", 0.794, 0.739, 0.4215], ["Ca", 0.6294, 0.4864, 0.1568], ["O", 0.1197, 0.7352, 0.2457], ["O", 0.7101, 0.3975, 0.303], ["O", 0.5734, 0.2957, 0.1119], ["O", 0.3676, 0.9129, 0.9227], ["O", 0.8071, 0.5777, 0.4719], ["Ti", 0.0962, 0.5844, 0.1954], ["Ti", 0.0208, 0.1808, 0.312], ["Ca", 0.1903, 0.7922, 0.9557], ["O", 0.8309, 0.405, 0.6154], ["Ti", 0.3961, 0.8209, 0.7747], ["O", 0.4854, 0.2143, 0.8992], ["O", 0.7978, 0.2407, 0.1103], ["O", 0.2061, 0.9285, 0.153], ["O", 0.7708, 0.898, 0.8078], ["Ca", 0.9462, 0.5983, 0.9419], ["O", 0.6631, 0.8151, 0.066], ["Ti", 0.578, 0.1284, 0.4517], ["O", 0.0674, 0.7041, 0.8175], ["Ti", 0.8835, 0.5935, 0.6187], ["Ti", 0.3693, 0.5433, 0.346], ["O", 0.2261, 0.1014, 0.593], ["Ti", 0.1167, 0.0336, 0.5039], ["O", 0.2795, 0.4074, 0.4208], ["Ca", 0.0763, 0.7471, 0.4445], ["O", 0.1867, 0.184, 0.3627], ["O", 0.0573, 0.9677, 0.6365], ["Ca", 0.92, 0.225, 0.5938], ["O", 0.0898, 0.2469, 0.9855], ["O", 0.0662, 0.3278, 0.2445], ["Ti", 0.0589, 0.303, 0.8463], ["O", 0.6441, 0.1321, 0.3057], ["O", 0.8858, 0.7476, 0.5844], ["O", 0.1865, 0.7573, 0.6023], ["O", 0.3137, 0.686, 0.8068], ["O", 0.5518, 0.797, 0.8391], ["O", 0.2784, 0.1379, 0.8434], ["Ca", 0.34, 0.2441, 0.5273], ["O", 0.1013, 0.9654, 0.8763], ["O", 0.0534, 0.3474, 0.5107], ["O", 0.3396, 0.2703, 0.2091], ["O", 0.6682, 0.8147, 0.4703], ["O", 0.4861, 0.5544, 0.4557], ["Ca", 0.0051, 0.8923, 0.2043], ["Ti", 0.3275, 0.2977, 0.8347], ["Ca", 0.3242, 0.5496, 0.0548], ["Ti", 0.6618, 0.8747, 0.9144], ["O", 0.3985, 0.3251, 0.7026], ["O", 0.9853, 0.0999, 0.4517], ["Ca", 0.9542, 0.3448, 0.0809], ["Ti", 0.7763, 0.7137, 0.1237], ["O", 0.7313, 0.2785, 0.8047], ["Ca", 0.6787, 0.1912, 0.9688], ["O", 0.9396, 0.4016, 0.8842], ["Ca", 0.1744, 0.0802, 0.0259], ["O", 0.8232, 0.5825, 0.7644], ["O", 0.0437, 0.1802, 0.7453], ["O", 0.6161, 0.4581, 0.6915], ["Ca", 0.4735, 0.899, 0.0887], ["Ti", 0.4319, 0.2535, 0.0701], ["O", 0.2346, 0.4901, 0.2203], ["Ca", 0.3381, 0.9064, 0.5318], ["O", 0.254, 0.5293, 0.62], ["O", 0.4926, 0.0257, 0.7421], ["O", 0.0203, 0.0899, 0.1923], ["O", 0.3896, 0.0967, 0.0733], ["O", 0.1943, 0.3784, 0.8088], ["O", 0.9117, 0.7715, 0.0739], ["Ti", 0.22, 0.3341, 0.2864], ["O", 0.3601, 0.3708, 0.9823], ["O", 0.8722, 0.2483, 0.339], ["O", 0.665, 0.0831, 0.572], ["Ti", 0.2762, 0.8039, 0.2282], ["Ti", 0.4341, 0.0559, 0.8786], ["Ca", 0.6484, 0.4427, 0.4881], ["O", 0.4304, 0.0705, 0.4487], ["O", 0.0403, 0.5655, 0.6221], ["O", 0.4601, 0.5522, 0.2188], ["Ti", 0.7368, 0.2492, 0.2528], ["O", 0.18, 0.9263, 0.4083], ["O", 0.7548, 0.5865, 0.0416], ["Ti", 0.1732, 0.6509, 0.7041]]}, "structure_after_r2scan": {"lattice_angstrom": [[11.617, -0.333, -0.019], [-0.333, 11.701, -0.255], [-0.019, -0.255, 11.281]], "sites_fractional": [["O", 0.5353, 0.2901, 0.5028], ["Ti", 0.7666, 0.4337, 0.756], ["O", 0.467, 0.8298, 0.6015], ["O", 0.9598, 0.5216, 0.1707], ["O", 0.0837, 0.5519, 0.3823], ["O", 0.361, 0.7405, 0.1019], ["Ca", 0.657, 0.9262, 0.6363], ["Ca", 0.5671, 0.2408, 0.707], ["Ti", 0.1829, 0.0155, 0.7615], ["Ca", 0.437, 0.5249, 0.6741], ["Ca", 0.5029, 0.7538, 0.4186], ["Ca", 0.9125, 0.4385, 0.3581], ["Ca", 0.2994, 0.0595, 0.2802], ["O", 0.2902, 0.9166, 0.7364], ["O", 0.3305, 0.6715, 0.3391], ["O", 0.1477, 0.6126, 0.0484], ["Ca", 0.9609, 0.8497, 0.7803], ["O", 0.7152, 0.6766, 0.257], ["O", 0.603, 0.0176, 0.9611], ["Ti", 0.1315, 0.4753, 0.5101], ["O", 0.4007, 0.889, 0.3023], ["O", 0.9123, 0.8081, 0.3483], ["Ti", 0.7891, 0.7323, 0.4001], ["Ca", 0.6365, 0.4892, 0.1671], ["O", 0.129, 0.7352, 0.2588], ["O", 0.715, 0.3974, 0.3107], ["O", 0.5732, 0.2945, 0.1257], ["O", 0.4032, 0.8984, 0.9224], ["O", 0.8122, 0.5869, 0.4653], ["Ti", 0.1024, 0.5818, 0.2013], ["Ti", 0.0058, 0.1694, 0.3203], ["Ca", 0.2217, 0.7998, 0.957], ["O", 0.8223, 0.4157, 0.6074], ["Ti", 0.4258, 0.8236, 0.7592], ["O", 0.4921, 0.2141, 0.9082], ["O", 0.7977, 0.2438, 0.1139], ["O", 0.2159, 0.9157, 0.1458], ["O", 0.7881, 0.9265, 0.8145], ["Ca", 0.9681, 0.5985, 0.941], ["O", 0.6691, 0.8158, 0.0509], ["Ti", 0.5625, 0.1473, 0.4493], ["O", 0.0968, 0.7089, 0.8155], ["Ti", 0.8902, 0.6075, 0.6182], ["Ti", 0.3747, 0.5287, 0.349], ["O", 0.2222, 0.1084, 0.6183], ["Ti", 0.0988, 0.045, 0.5253], ["O", 0.273, 0.404, 0.4158], ["Ca", 0.0686, 0.7547, 0.4567], ["O", 0.1687, 0.1876, 0.375], ["O", 0.0653, 0.9542, 0.6504], ["Ca", 0.8636, 0.2203, 0.5708], ["O", 0.0505, 0.2222, 0.9611], ["O", 0.0491, 0.3101, 0.241], ["Ti", 0.0313, 0.2911, 0.8237], ["O", 0.623, 0.1349, 0.2997], ["O", 0.9015, 0.7565, 0.5989], ["O", 0.2157, 0.7546, 0.5823], ["O", 0.3458, 0.6855, 0.7818], ["O", 0.5802, 0.8064, 0.7998], ["O", 0.2831, 0.1267, 0.8634], ["Ca", 0.3234, 0.2531, 0.531], ["O", 0.1094, 0.9586, 0.891], ["O", 0.037, 0.3552, 0.5021], ["O", 0.297, 0.2431, 0.1825], ["O", 0.6818, 0.8149, 0.4702], ["O", 0.4841, 0.5563, 0.4686], ["Ca", 0.0181, 0.8768, 0.1993], ["Ti", 0.3143, 0.2884, 0.8398], ["Ca", 0.3286, 0.5426, 0.0606], ["Ti", 0.6719, 0.8889, 0.9071], ["O", 0.3965, 0.3284, 0.7119], ["O", 0.9671, 0.0913, 0.4595], ["Ca", 0.9536, 0.3455, 0.0703], ["Ti", 0.7732, 0.7114, 0.103], ["O", 0.7333, 0.2862, 0.7993], ["Ca", 0.6844, 0.1984, 0.9639], ["O", 0.9354, 0.4065, 0.8744], ["Ca", 0.1529, 0.0916, 0.0389], ["O", 0.8405, 0.5923, 0.7703], ["O", 0.9878, 0.1891, 0.7117], ["O", 0.6216, 0.4622, 0.7063], ["Ca", 0.494, 0.9105, 0.1089], ["Ti", 0.4353, 0.2459, 0.0712], ["O", 0.2214, 0.4725, 0.21], ["Ca", 0.3261, 0.9335, 0.5357], ["O", 0.2486, 0.5193, 0.6272], ["O", 0.5018, 0.0337, 0.7458], ["O", 0.0187, 0.0717, 0.1996], ["O", 0.4133, 0.0889, 0.0798], ["O", 0.183, 0.3469, 0.7989], ["O", 0.9144, 0.7639, 0.0571], ["Ti", 0.2033, 0.3252, 0.2765], ["O", 0.3555, 0.3628, 0.983], ["O", 0.8563, 0.2367, 0.3497], ["O", 0.6631, 0.1098, 0.5635], ["Ti", 0.2862, 0.7949, 0.2279], ["Ti", 0.4427, 0.0524, 0.888], ["Ca", 0.6499, 0.4559, 0.4957], ["O", 0.4127, 0.0919, 0.4514], ["O", 0.0459, 0.5814, 0.6109], ["O", 0.4546, 0.5078, 0.2165], ["Ti", 0.7271, 0.25, 0.2539], ["O", 0.1626, 0.9469, 0.4208], ["O", 0.7481, 0.5791, 0.0274], ["Ti", 0.1917, 0.6586, 0.6932]]}, "run_times": ["r²SCAN and HSE06 on the channel's crystal in our DFT code (4 atoms): 11 s on 16 vCPUs (Intel Xeon).", "melt, quench and vibrations of the glass with PET-MAD, 6 runs (105 atoms): 1,193 to 3,010 s each on 4 vCPUs (AMD EPYC, Intel Xeon).", "r²SCAN relaxation of the glass in our DFT code, 6 runs (105 atoms): 126 to 550 s each on 16 vCPUs (AMD EPYC, Intel Xeon).", "levels of the glass in our DFT code, once with HSE06 and twice with dielectric-dependent PBE0, 6 runs (105 atoms): 254 to 736 s each on 16 vCPUs (AMD EPYC, Intel Xeon).", "melt and quench of the insulator on the channel with PET-MAD, 10 runs (287 atoms): 1,494 to 7,200 s each on 16 vCPUs (AMD EPYC).", "r²SCAN relaxation of the stack in our DFT code, 10 runs (377 atoms): 520 to 1,186 s each on 16 vCPUs (AMD EPYC, Intel Xeon)."]}